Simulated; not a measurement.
{"formula": "TlCd2SbO6", "space_group": "R3", "property": "band gap", "method": {"name": "HSE06, without phonons or spin–orbit coupling, but for the values that name the coupling", "program": "dft", "known_error": "In our tests on 31 oxides and halides of Zn, Cd, Ga, In, Ge, Sn or Sb, HSE06's gap was nearly always narrower than the measured one, by 0.55 eV on average."}, "notes": ["HSE06's band edges were sought on its k-mesh, at points where the ground state's bands lie at or near their edges, and where its own levels pointed to a narrower gap. So a place that symmetry doesn't fix is usually taken from those bands, and is only rough.", "The change that spin–orbit coupling makes to the gap is from HSE06 made self-consistent with it.", "Coordinates of k are in the reciprocal axes of the conventional cell."], "values": {"band_gap_eV": 1.48, "gap_type": "indirect", "valence_top_at": "near k = (0, 0, 0.6)", "conduction_bottom_at": "Γ", "least_direct_gap_eV": 1.54, "least_direct_gap_at": "Γ", "band_gap_with_spin_orbit_eV": 1.47, "least_direct_gap_with_spin_orbit_eV": 1.53}, "structure": {"cell": {"a": 5.622, "c": 14.373}, "sites": [["Tl", "3a", 0, 0, 0], ["Cd", "3a", 0, 0, 0.2248], ["Cd", "3a", 0, 0, 0.7318], ["Sb", "3a", 0, 0, 0.5091], ["O", "9b", 0.02, 0.7328, 0.5988], ["O", "9b", 0.0528, 0.341, 0.1067]], "relaxed_in": "r²SCAN", "starting_structure": "a calculated one from the Alexandria database"}, "ground_state": {"method": "r²SCAN", "program": "dft", "energy_above_hull_meV_per_atom": 17, "band_gap_eV": 0.59, "band_gap_with_spin_orbit_eV": 0.57, "magnetic_order": "none"}, "notes_on_the_results": {"notes": ["At their nearest, the two edges' k-points lie 0.26 Å⁻¹ apart.", "The coupling changes the ground state's gap by at most a third, and on average narrows its direct gaps by under a third of the least one, so the bands are taken not to be inverted by it."]}, "run_times": {"this_property": ["HSE06 single point with band energies (10 atoms, 5×5×5 k-mesh, bands at 3 k-points): 19 s on 16 vCPUs (AMD EPYC).", "HSE06+SOC single point (10 atoms, 5×5×5 k-mesh): 4.1 min on 16 vCPUs (Intel Xeon).", "Together these used 71 vCPU-minutes."]}}